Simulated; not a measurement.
{"formula": "As2O3", "space_group": "P2_1/c", "property": "an insulator's gap by self-consistent GW, the same whatever the starting functional", "method": {"name": "QSGW, starting from the crystal as relaxed in r²SCAN+rVV10", "program": "VASP 6.6.1; our DFT code", "as_run": ["QSGW, by VASP on top of our DFT code's G₀W₀, on the structure that r²SCAN+rVV10 relaxed in our DFT code, without spin–orbit coupling or phonons. Starting from HSE06, the levels and orbitals are iterated in both G and the screening."], "by_quantity": ["band gap, least direct gap: QSGW"], "in_general": "Quasiparticle self-consistent GW iterates the levels and orbitals until they reproduce themselves, so it doesn't depend on the starting functional. Its screening lacks the attraction between electrons and holes and is too weak, so its gaps were 0.55 eV wider than measured ones on average over 154 crystals (Großmann and colleagues, 2025). Spin–orbit coupling and phonons, which both narrow gaps, are left out. Our DFT code calculates the first step and VASP the further cycles. Our own scripts extrapolate the first step in plane waves and k-points, add the cycles' change, corrected for their coarse mesh, and interpolate onto denser bands."}, "notes": ["QSGW, by VASP on top of our DFT code's G₀W₀, on the structure that r²SCAN+rVV10 relaxed in our DFT code, without spin–orbit coupling or phonons. Starting from HSE06, the levels and orbitals are iterated in both G and the screening."], "structure": {"cell": {"a": 4.525, "b": 12.846, "c": 6.68, "beta": 127.92}, "sites": [["As", "4e", 0.1551, 0.1481, 0.1493], ["As", "4e", 0.2852, 0.099, 0.7412], ["O", "4e", -0.0005, 0.5998, 0.6564], ["O", "4e", 0.1408, 0.2177, 0.5678], ["O", "4e", 0.313, 0.6399, 0.4491]], "relaxed_in": "r²SCAN+rVV10", "starting_structure": "a measured one from the Crystallography Open Database"}, "values": {"band_gap_by_QSGW_in_eV": 7.05, "least_direct_gap_by_QSGW_in_eV": 7.23}, "notes_on_the_results": {"notes": ["Band gap by QSGW: 7.05 eV, indirect, from a point near k = (0.09, 0.06, 0.02) to a point near k = (0.38, 0, −0.63). The least direct gap is 7.23 eV, at a point near k = (0.36, 0, −0.64). Here k is in the reciprocal axes of the conventional cell.", "Between the two edge states HSE06 gives a gap of 5.04 eV, one step of GW from it gives 6.35 and QSGW gives 7.05."], "on_the_method": {"caveats": ["The numerical error is about ±0.13 eV, its largest part from the first step's extrapolations."], "uncertainty_of_the_calculation": {"band gap": "0.13 eV"}}}, "run_times": {"this_calculation": ["Our DFT code, G₀W₀@HSE06 quasiparticle energies with their ground state, 2 runs (20 atoms, 792 bands, 100 eV screening cutoff): 6.4 min (10 k-points) and 13 min (18 k-points) on 16 vCPUs (AMD EPYC).", "Our DFT code, G₀W₀@r²SCAN quasiparticle energies with their ground state, 2 runs (20 atoms, 4 k-points): 96 s (792 bands, 100 eV screening cutoff) and 3.1 min (844 bands, 105 eV screening cutoff) on 4 vCPUs (AMD EPYC).", "Our DFT code, G₀W₀@r²SCAN quasiparticle energies with their ground state (20 atoms, 4 k-points, 1,570 bands, 165 eV screening cutoff): 2.7 min on 16 vCPUs (AMD EPYC).", "Our DFT code, G₀W₀@r²SCAN quasiparticle energies with their ground state (20 atoms, 4 k-points, 3,012 bands, 260 eV screening cutoff): 9.5 min on 60 vCPUs (AMD EPYC).", "Our DFT code, r²SCAN+rVV10 single point with band energies (20 atoms, 30 k-points, bands at 13 k-points): 10 s on 16 vCPUs (AMD EPYC).", "Our DFT code, r²SCAN+rVV10 single point with band energies (20 atoms, 30 k-points, bands at 1 k-point): 18 s on 4 vCPUs (AMD EPYC)."]}}